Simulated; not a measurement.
{"what": "Modifying a surface, as before an etch: H replaced by Cl, on Ge(100)-(2×1), with one H on each dimer atom", "coverage": "8 exchanges in the cell, which is 6.3 per nm², or 1 for each (1×1) cell of the unreconstructed face", "series": "The coverage changes, through 1, 2, 4, 6 and 8 in the cell.", "method": "Plane-wave PAW DFT in our DFT code, with a smooth cutoff centred on 570 eV, a Γ-centred 3×3 mesh, a dipole correction, and Gaussian smearing of 0.02 eV, extrapolated to zero. Slabs and gases were relaxed in r²SCAN+rVV10. RPBE, rev-vdW-DF2 and HSE06 are single points on the r²SCAN+rVV10 structures and lattice, and of those only rev-vdW-DF2 has dispersion. The cell keeps the untreated lattice, so a modified layer can be strained. Energies have no zero-point, thermal or spin–orbit terms, and none is a barrier. Each slab's energy had a search for lower electronic states, spin-polarised ones included (a lighter one in HSE06). Each gas is the lowest of a few shapes, in each functional's own lowest spin, which needn't be the measured ground state.", "starting_surface": "Ge₅₆H₂₄, over 128.0 Å². The slab was cut from the bulk crystal, with 7 atomic layers and an H-capped back. The lowest 2 layers and their H are held.", "search": "Basin hopping with short anneals, on the learned potentials PET-MAD-XS and PET-MAD-S (1.6), which have no spin, tried 11,044 structures, with the added atoms on the surface, in its bonds and beneath it. The lowest structures on like materials, from other starting surfaces, at a lower coverage (repeated at other sites) and with other added elements were also tried here, first on a learned potential. The surface's own atoms could move, but none was added or lost beyond the exchange, which fixes only the net composition. A structure didn't count if a molecule had come off (but for a hydride that hydrogen bonds hold), if two like added atoms had bonded, if one lay among the held atoms, or if it stood over 6 Å above the starting top. DFT calculated 16 of them and relaxed 2, with PET-MAD-S choosing the optimiser's steps. The lowest in this cell needn't be the real surface's form, nor one that it can reach.", "known_errors": "This kind's check against measurements passed for structures, and missed for energies and levels. In r²SCAN+rVV10, 25 bond lengths of adatoms on metals, Si and Ge were off by a mean 1.3% (0.03 Å), and the commonest site was right in all 30 layers, though for I on Ni(100) the lowest structure was a rebuilt one, and not the measured overlayer. It overbound H, O, Cl and I on metals by a mean 12% of the bond to the free atom (0.41 eV in 14 cases, against a mark of 8%), and by 28% in the four with a halogen. On those 14, rev-vdW-DF2 erred by 12% and RPBE by 5%. They take the lowest calculated coverage, which can be below the measured one. In r²SCAN+rVV10, eight changes of a work function, ionisation energy or electron affinity were off by a mean 38% (0.51 eV, against a mark of 25%), and 11 of 12 measured signs were right. The largest error was 87% (2.6 eV), for O on diamond, where the search found a rebuilt layer that the real surface needn't have. No binding energy was checked on a semiconductor. Against nine measured enthalpies of reactions among main-group gases, the bare electronic energies were off by a mean 2% (0.16 eV) in r²SCAN+rVV10, 8% in RPBE, 5% in rev-vdW-DF2 and 2% in HSE06. Against four of tungsten's fluorides, which also lack spin–orbit coupling, r²SCAN+rVV10 overbound by a mean 7% (0.9 eV). Removal energies haven't been checked against measurements, and aren't etch rates. They can jump by several eV between coverages, with how well the hole heals. Of about 1,600 whose remaining atoms another calculation also reached, a fifth were over 10% lower with the rest in its lowest known form. RPBE's removal energies can be far below the others'. In one test each on Si, TiN and HfO₂, relaxing the slabs in RPBE at its own volume raised them by 1, 5 and 19% (up to 0.65 eV), which closed under a fifth of that difference. A second search, twice as hard and from another seed, ended over 0.05 eV a cell above or below the first in 3 of 78 plain overlayers, and in 33 of 76 rebuilt layers. Those 33 differed by a median 3% of the mean reaction energy (0.04 eV), and four by over 10%. On the same structures and one k-point, VASP differed from our DFT code by a mean 0.7% in both 173 reaction energies (0.01 eV) and 100 removal energies (0.03 eV).", "lowest_structure_in_r²SCAN+rVV10": "The added atoms lie on the surface, and break none of its back bonds.", "reaction_energies_eV (negative is downhill)": [{"reaction": "H(surface) + HCl(g) → Cl(surface) + H₂(g)", "mean_from_the_starting_surface": {"r²SCAN+rVV10": -0.62, "RPBE": -0.44, "rev-vdW-DF2": -0.65, "HSE06": -0.42}, "methods_on_its_sign": "they agree", "mean_from_6_to_8_in_the_cell": {"r²SCAN+rVV10": -0.55, "RPBE": -0.35, "rev-vdW-DF2": -0.58, "HSE06": -0.33}}, {"reaction": "H(surface) + 1/2 Cl₂(g) → Cl(surface) + 1/2 H₂(g)", "mean_from_the_starting_surface": {"r²SCAN+rVV10": -1.58, "RPBE": -1.35, "rev-vdW-DF2": -1.51, "HSE06": -1.4}, "methods_on_its_sign": "they agree"}], "taking_off_an_atom": {"about": "The energy to take one atom of the surface into the gas, alone or with ligands from within 5 Å. PET-MAD-S ranked up to 12 unlike atoms that have enough within that reach, mostly with only their own and the nearest others, and DFT relaxed what the easiest of those left behind. That had no further search, so each value is an upper bound on its reaction's energy in this cell. A lone atom was taken from a modified site. Bonds and moves are net changes, since a like atom can drop into the hole. Only these products were tried.", "from_this_surface": [{"leaves_as": "GeCl(g)", "its_unpaired_electrons_in_r²SCAN+rVV10": 1, "energy_eV": {"r²SCAN+rVV10": 4.74, "RPBE": 3.3, "rev-vdW-DF2": 3.93, "HSE06": 4.5}, "methods_on_the_sign": "they agree", "bonds_cut": {"Ge–Ge": 3}, "its_ligands": "It had 1 of its 1 ligand already.", "atoms_tried": 2, "largest_move_of_the_rest_Å": 1.54, "with_the_rest_in_its_lowest_known_form": {"about": "Another calculation reached a lower structure of the remaining atoms, from another starting surface on the same held atoms. Getting there from this one may take several hops, which weren't calculated.", "energy_eV": {"r²SCAN+rVV10": 4.51, "RPBE": 3.43, "rev-vdW-DF2": 3.75, "HSE06": 4.31}}}, {"leaves_as": "GeCl₂(g)", "its_unpaired_electrons_in_r²SCAN+rVV10": 0, "energy_eV": {"r²SCAN+rVV10": 3.69, "RPBE": 1.76, "rev-vdW-DF2": 2.63, "HSE06": 3.2}, "methods_on_the_sign": "they agree", "bonds_cut": {"Ge–Ge": 3, "Ge–Cl": 1}, "its_ligands": "It had 1 of its 2 ligands, and took 1 from other atoms.", "atoms_tried": 2, "largest_move_of_the_rest_Å": 0.42, "with_the_rest_in_its_lowest_known_form": {"about": "Another calculation reached a lower structure of the remaining atoms, from another starting surface on the same held atoms. Getting there from this one may take several hops, which weren't calculated.", "energy_eV": {"r²SCAN+rVV10": 3.43, "RPBE": 1.62, "rev-vdW-DF2": 2.25, "HSE06": 2.99}}}, {"leaves_as": "GeCl₄(g)", "its_unpaired_electrons_in_r²SCAN+rVV10": 0, "energy_eV": {"r²SCAN+rVV10": 4.59, "RPBE": 2.58, "rev-vdW-DF2": 3.66, "HSE06": 3.91}, "methods_on_the_sign": "they agree", "bonds_cut": {"Ge–Ge": 3, "Ge–Cl": 3}, "its_ligands": "It had 1 of its 4 ligands, and took 3 from other atoms.", "atoms_tried": 1, "largest_move_of_the_rest_Å": 0.57}], "from_the_starting_surface": [{"leaves_as": "GeH(g)", "its_unpaired_electrons_in_r²SCAN+rVV10": 1, "energy_eV": {"r²SCAN+rVV10": 5.78, "RPBE": 4.53, "rev-vdW-DF2": 5.07, "HSE06": 5.62}, "methods_on_the_sign": "they agree", "bonds_cut": {"Ge–Ge": 3}, "its_ligands": "It had 1 of its 1 ligand already.", "atoms_tried": 3, "largest_move_of_the_rest_Å": 1.47, "with_the_rest_in_its_lowest_known_form": {"about": "Another calculation reached a lower structure of the remaining atoms, by taking GeI off the surface with H replaced by I (1 in the cell). Getting there from this one may take several hops, which weren't calculated.", "energy_eV": {"r²SCAN+rVV10": 5.58, "RPBE": 4.3, "rev-vdW-DF2": 4.84, "HSE06": 5.41}}}]}, "the_modified_layer": {"about": "All in r²SCAN+rVV10, as means over each group. For the surface's own atoms, two numbers are the values before and after the modification. Bonds are judged by distance. A back bond joins two of the starting surface's atoms, other than H and terminal groups, and counts as broken once it's 25% longer or another atom has gone into it. ICOHP (more negative for a stronger covalent bond, and not a bond energy) and the bond order ICOBI come from our DFT code's own, still provisional projection, and compare only between bonds of the same elements. Bader's charges are left out where their basins are in doubt. Löwdin's depend on the projection, and show only trends.", "added_atoms": [{"atoms": "8 Cl, bonded to 1 Ge", "height_over_those_Å": 2.02, "Bader_charge_e": -0.51, "Löwdin_charge_e": -0.19, "Cl–Ge": {"length_Å": 2.15, "ICOHP_eV": -6.59, "ICOBI": 0.92}}], "lowest_and_highest_added_atom_over_the_starting_top_Å": [0.56, 0.56], "mean_distance_to_the_nearest_like_added_atom_Å": {"Cl": 3.99}, "the_surface's_atoms": [{"atoms": "8 Ge, bonded to 1 Cl of the added atoms", "rise_Å": -0.01, "Bader_charge_e": [0.31, 0.52], "change_of_Löwdin_charge_e": 0.22, "back_bonds_an_atom": {"before": 3.0, "kept": 3.0}, "kept_back_bonds": {"to": "Ge", "length_Å": [2.463, 2.472], "ICOHP_eV": [-5.08, -4.99], "ICOBI": [0.9, 0.832]}}], "broken_back_bonds_in_the_cell": 0}, "levels_eV": {"about": "The edges are the highest filled and lowest empty levels on the mesh, from the vacuum over the top face. The whole slab's are often states of its untreated back, so the upper half's take only levels with a third or more of their weight above about the starting slab's middle, and can jump by 1 eV or more as a level crosses that share. They are a thin slab's, which may be surface states, and aren't the bulk's ionisation energy or electron affinity.", "edges": {"r²SCAN+rVV10": {"before": {"whole_slab": [-4.92, -3.54], "upper_half": [-4.92, -3.54]}, "after": {"whole_slab": [-6.4, -5.08], "upper_half": [-6.4, -5.08]}}, "HSE06": {"before": {"whole_slab": [-5.09, -3.35], "upper_half": [-5.09, -3.35]}, "after": {"whole_slab": [-6.66, -4.92], "upper_half": [-6.66, -4.92]}}}, "rise_of_the_vacuum_level_over_the_held_atoms'_potential": {"r²SCAN+rVV10": 1.58, "RPBE": 1.49, "rev-vdW-DF2": 1.48, "HSE06": 1.67}}, "other_structures": {"others_that_r²SCAN+rVV10_relaxed_to_within_0.01_to_0.2_eV_a_cell": 0, "some_with_other_sites_or_bonds (which needn't be the next lowest)": [{"r²SCAN+rVV10_energy_above_this_one_eV_a_cell": 0.29, "added_atoms": "8 Cl bonded to 1 Ge. Broken bonds of the surface's own: 2. New ones: 2."}]}, "structure": {"about": "Relaxed in r²SCAN+rVV10, in Cartesian Å, and without its 56 deepest atoms.", "cell": [[11.313, 0.0, 0.0], [0.0, 11.313, 0.0], [0.0, 0.0, 30.0]], "added": ["Cl 5.66 11.31 13.27", "Cl 8.48 8.49 13.27", "Cl 8.49 2.82 13.27", "Cl 5.65 5.66 13.27", "Cl 2.83 2.83 13.27", "Cl 2.83 8.48 13.27", "Cl 0.01 5.65 13.27", "Cl 11.31 0.01 13.27"], "others": ["Ge 5.13 0.52 11.25", "Ge 10.79 6.18 11.25", "Ge 7.96 3.35 11.25", "Ge 2.31 9.01 11.25", "Ge 6.18 5.13 11.25", "Ge 9.01 7.96 11.25", "Ge 3.35 2.31 11.25", "Ge 0.52 10.79 11.25", "Ge 4.31 4.18 10.00", "Ge 7.13 7.01 10.00", "Ge 7.01 1.48 10.00", "Ge 9.84 4.31 10.00", "Ge 1.35 7.13 10.00", "Ge 9.96 9.84 10.00", "Ge 1.48 1.35 10.00", "Ge 4.18 9.96 10.00"]}, "run_times": ["r²SCAN+rVV10 relaxation of the starting surface in our DFT code, with other functionals' single points (80 atoms): 1,788 s on 16 vCPUs (Intel Xeon).", "r²SCAN+rVV10 relaxations of a gas in our DFT code, with other functionals' single points, 7 runs (2 to 5 atoms): 29 to 582 s each on 8 vCPUs (AMD EPYC).", "relaxations with the treatment undone, on the learned potential PET-MAD-S (1.6): 68 s on 16 vCPUs (Intel Xeon).", "r²SCAN+rVV10 relaxations of the surfaces that products leave behind, in our DFT code, with other functionals' single points, 2 runs (78 atoms): 8,204 to 10,396 s each on 16 vCPUs (AMD EPYC, Intel Xeon).", "HSE06 single points in our DFT code, from r²SCAN+rVV10's states, 2 runs (80 atoms): 100 to 161 s each on one H100.", "a look for atoms to remove, on the learned potential PET-MAD-S (1.6), 2 runs: 22 to 40 s each on 16 vCPUs (Intel Xeon).", "basin hopping on the learned potentials PET-MAD-XS and PET-MAD-S (1.6), 2 runs (80 atoms): 975 to 1,040 s each on 16 vCPUs (AMD EPYC).", "r²SCAN+rVV10 relaxations of a coverage's candidates in our DFT code, with other functionals' single points (80 atoms): 1,979 s on 16 vCPUs (Intel Xeon).", "relaxations with a learned potential, and not DFT, 4 runs (80 atoms): 1 s each on one shared H100."]}